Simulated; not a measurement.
{"formula": "Zr(NH2)2F2", "space_group": "C2/m", "property": "effective masses", "method": {"name": "r²SCAN+rVV10 without spin–orbit coupling or phonons, as the bare bands' conductivity masses, averaged over each edge's carriers at 300 K", "program": "The DFT code and BoltzTraP2 26.3.1", "known_error": "In our tests against HSE06 with spin–orbit coupling, r²SCAN's mean masses were 8% off for the electrons of 12 semiconductors and 13% off for the holes of nine, which were mostly too light."}, "notes": ["A carrier's mass is the harmonic mean over directions.", "The distance to the next band is the least at one k-point, among the states within 0.1 eV of the edge.", "Values are capped at 50 mₑ. A heavier mass is only rough, and the interpolation's noise can make it far too light.", "Coordinates of k are in the reciprocal axes of the conventional cell.", "The remaining notes are on the crystal's structure and ground state.", "The gap in r²SCAN+rVV10 is typically 20 to 30% too narrow, by our tests."], "values": {"electron_mass_mₑ": 1.1, "electron_masses_by_direction_mₑ": {"along b": 0.42, "at 29° from [101]": 4.1, "at 13° from [10−1]": "over 50"}, "electron_density_of_states_mass_mₑ": 3.9, "effective_density_of_conduction_states_at_300_K_per_cm3": 1.9e+20, "conduction_bottom_at": "zone-boundary point k = (1, 0, 0)", "distance_to_the_next_conduction_band_eV": 1.32, "hole_mass_mₑ": 0.97, "hole_masses_by_direction_mₑ": {"along b": 0.36, "at 26° from [101]": 3.4, "at 16° from [10−1]": "over 50"}, "hole_density_of_states_mass_mₑ": 4.1, "effective_density_of_valence_states_at_300_K_per_cm3": 2.1e+20, "valence_top_at": "Γ", "distance_to_the_next_valence_band_eV": 1.64}, "structure": {"cell": {"a": 10.887, "b": 3.421, "c": 5.092, "beta": 110.23}, "sites": [["Zr", "2a", 0, 0, 0], ["N", "4i", 0.3843, 0, 0.747], ["H", "4i", 0.2898, 0, 0.7434], ["H", "4i", 0.3808, 0, 0.5444], ["F", "4i", 0.1159, 0, 0.7747]], "relaxed_in": "r²SCAN+rVV10", "starting_structure": "a calculated one from the Open Quantum Materials Database"}, "ground_state": {"method": "r²SCAN+rVV10", "program": "dft", "energy_above_hull_meV_per_atom": 54, "magnetic_order": "none"}, "notes_on_the_results": {"notes": ["Electrons, whose edge lies at the zone-boundary point k = (1, 0, 0): 0.42 mₑ along b, 4.08 at 29° from [101] and 72 at 13° from [10−1], with a harmonic mean of 1.14. Their density-of-states mass, with all bands and valleys, is 3.92 mₑ. At the edge's own wavevector, the next band lies 1.64 eV higher. Among the states within 0.1 eV of the edge, that vertical distance falls to about 1.32 eV.", "Holes, whose edge lies at Γ: 0.36 mₑ along b, 3.43 at 26° from [101] and 180 at 16° from [10−1], with a harmonic mean of 0.97. Their density-of-states mass, with all bands and valleys, is 4.07 mₑ. At the edge's own wavevector, the next band lies 1.83 eV lower. Among the states within 0.1 eV of the edge, that vertical distance falls to about 1.64 eV."]}, "run_times": {"this_property": ["r²SCAN+rVV10 single point with band energies, 5 runs (9 atoms, 120 k-points): from 2 s (bands at 252 k-points) to 9 s (bands at 320 k-points) on 16 vCPUs, summing to 28 s.", "BoltzTraP2, band interpolation and Boltzmann transport (9 atoms, 2 bands, 668 irreducible k-points): 11 s on 4 vCPUs (AMD EPYC).", "Together these used 8.2 vCPU-minutes."]}}